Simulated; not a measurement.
{"formula": "NiRhZnIn", "space_group": "Pmmm", "property": "optical response and colour of a metal", "method": {"name": "r²SCAN", "program": "our DFT code", "known_error": "In our tests on 21 metals, its reflectance near 633 nm missed the measured one by 4 percentage points in the median, but by 19 to 28 in copper, TiN and AuAl₂, and in an earlier test by 38 in VN."}, "notes": ["The spectrum is that of independent particles, without local fields or spin–orbit coupling. The free electrons' damping isn't calculated, but taken as 0.1 eV. The transitions between bands are smeared by 0.1 eV, and their lifetimes, which would smooth peaks and dips, are left out.", "A reflectance is a flat surface's at normal incidence, and the colour is that of its mirror reflection in daylight. They and ε are means over polarisations. The film is free-standing and has that mean ε, and the sunlight is AM1.5G. The sphere is far smaller than the wavelength, and a value for a range is a mean over photon energy.", "The lowest plasmon is taken as the first energy at which ε₁ rises through zero with an ε₂ under 2, or under 5 if that zero is sharp. The strongest peak of energy loss can lie far higher. Over 8 eV ε₁ often grazes zero, so the plasmon can be many eV wide, and another zero could have counted. Its energy hasn't been tested against measurement."], "values": {"unscreened_plasma_energy_of_free_electrons_eV": 4.69, "least_unscreened_plasma_energy_over_polarisations_eV": 4.06, "polarisation_of_plasmon_and_onset": "along a", "lowest_plasmon_eV": 12.89, "interband_onset_eV": null, "reflectance_percent": {"450 nm": 45, "550 nm": 55, "633 nm": 57, "650 nm": 57}, "permittivity_at_633_nm": {"ε1": -4.4, "ε2": 17}, "interband_ε2": {"0.5 eV": 74, "0.75 eV": 44, "1 eV": 28, "1.25 eV": 24, "1.5 eV": 20, "2 eV": 16, "3 eV": 7.3, "5 eV": 9.6}, "plasmonic_quality_−ε1/ε2_at_633_nm": 0.26, "colour_CIELAB": {"L*": 79, "a*": -3, "b*": 10, "C*": 10}, "sunlight_absorbed_by_an_opaque_piece_percent": 40, "daylight_through_a_10_nm_film_percent": 31, "width_of_hyperbolic_range_eV": 0.0, "absorption_of_a_small_sphere_in_water_um2_per_um3": {"400 to 700 nm": 24, "700 to 1350 nm": 5.6}, "mean_interband_ε2_from_800_to_2500_nm": 35}, "structure": {"cell": {"a": 3.377, "b": 4.053, "c": 4.163}, "sites": [["Ni", "1a", 0, 0, 0], ["Rh", "1g", 0, 0.5, 0.5], ["Zn", "1d", 0.5, 0, 0.5], ["In", "1f", 0.5, 0.5, 0]], "relaxed_in": "r²SCAN", "starting_structure": "a calculated one from the Alexandria database"}, "ground_state": {"method": "r²SCAN", "program": "our DFT code", "energy_above_hull_meV_per_atom": 65, "magnetic_order": "none"}, "repeats": [{"of": "a metal's optical spectrum", "report": ["Where the record gives no value, any figure that this repeat has for it isn't a value either.", "Optical spectrum by independent particles, in VASP with r²SCAN, on the structure that r²SCAN relaxed in our DFT code, without local fields or spin–orbit coupling. It takes from our DFT code what the highest bands add to ε₁. The free electrons' damping isn't calculated, but taken as 0.1 eV. VASP smears the transitions by 0.23 eV, against 0.1 in our DFT code, so more of the lowest ones' absorption can show at 0.5 eV.", "The free electrons' plasma energy is 4.79 eV (5.8 along a, 4.2 along b and 4.2 along c). The plasmon is given for light polarised along a, where the crystal conducts best. That polarisation's ε₁ first rises through zero at 3.11 eV, but with an ε₂ of 7.0 that is too damped to count as a plasmon. The lowest zero that is sharp, or has little loss, is the plasmon at 14.30 eV.", "The transitions between bands give a mean ε₂ of 64 at 0.5 eV, 29 at 1 eV, 15 at 2 eV, 7.5 at 3 eV and 9.5 at 5 eV. Up to 8 eV, it has peaks of 66 at 0.4 eV and 10 at 4.8 eV. For light polarised along a, their ε₂ is already over 1 at 0.3 eV, the lowest energy that is looked at, so no onset is given. A clear window, in which it stays under 1 just above the plasmon, is looked for only where the plasmon lies under 5 eV.", "At 633 nm (1.96 eV) the mean ε is −4.2 + 16i, so that −ε₁/ε₂ is 0.26, and a flat surface reflects 56%, as a mean over polarisations. By axis it reflects 60% along a, 55% along b and 54% along c, a contrast of 5 points by the unrounded values.", "It reflects 45% at 450 nm, 55% at 550 nm and 57% at 650 nm. In daylight that is a lightness L* of 79, with a* = −3 (red is positive and green negative) and b* = 10 (yellow is positive and blue negative), for a chroma of 10.", "An opaque piece absorbs 41% of sunlight (AM1.5G), and a free film 10 nm thick, with its ε averaged over directions, would pass 31% of daylight.", "A sphere of it in water, far smaller than the wavelength, has a cross-section for absorption, in μm² for each μm³, of 24 from 400 to 700 nm and 5.6 from 700 to 1350 nm, as means over photon energy. Between 0.5 and 5 eV its most prominent peak is at 3.00 eV, where it is 36 and ε is −0.82 + 7.1i for the polarisation that absorbs most. By 5 eV it has risen further, to 49. The sphere's plasmon needs ε₁ near −3.5 and a small ε₂.", "From 800 to 2500 nm the transitions between bands give a mean ε₂ of 34. Within that range their ε₂ is 64 at 0.5 eV, 43 at 0.75 eV, 29 at 1 eV, 23 at 1.25 eV and 20 at 1.5 eV.", "From 5.65 eV to 6.33 eV, ε₁ is negative for one polarisation and positive for another, and that is the widest of several such stretches. But to count as hyperbolic it has to be larger in size than ε₂ in both, and no such range is 0.05 eV wide. Within that stretch it comes nearest at 5.94 eV, where ε is 0.98 + 6.9i along a, 0.31 + 7.9i along b and −0.71 + 8.5i along c.", "These values are from the mean of the spectra on several k-meshes, whose plasma energies are 4.7, 4.8 and 4.9 eV."]}], "notes_on_the_results": {"notes": ["The free electrons' plasma energy is 4.69 eV (5.7 along a, 4.1 along b and 4.1 along c). The plasmon is given for light polarised along a, where the crystal conducts best. That polarisation's ε₁ first rises through zero at 3.09 eV, but with an ε₂ of 6.9 that is too damped to count as a plasmon. The lowest zero that is sharp, or has little loss, is the plasmon at 12.89 eV.", "Up to 8 eV, the mean ε₂ of the transitions between bands has local peaks of 77 at 0.4 eV and 11 at 4.8 eV. For light polarised along a, the ε₂ of the transitions between bands is already over 1 at 0.3 eV, the lowest energy that is looked at, so no onset is given. A clear window, in which it stays under 1 just above the plasmon, is looked for only where the plasmon lies under 5 eV.", "At 633 nm, depending on the polarisation, it reflects 60% along a, 56% along b and 55% along c, a contrast of 4 points by the unrounded values.", "Between 0.5 and 5 eV, a small sphere of it in water absorbs with its most prominent peak at 2.95 eV, where its cross-section for each volume is 36 μm² per μm³ and ε is −1.2 + 7.0i for the polarisation that absorbs most. By 5 eV that cross-section has risen further, to 51. The sphere's plasmon needs ε₁ near −3.5 and a small ε₂.", "From 5.66 eV to 6.34 eV, ε₁ is negative for one polarisation and positive for another, and that is the widest of several such stretches. But to count as hyperbolic it has to be larger in size than ε₂ in both, and no such range is 0.05 eV wide. Within that stretch it comes nearest at 6.00 eV, where ε is 0.93 + 7.1i along a, 0.22 + 7.8i along b and −0.67 + 8.3i along c."]}, "run_times": {"this_property": ["Our DFT code, r²SCAN single point with independent-particle optics (4 atoms, 1,008 k-points, 504-point k-mesh for the optics, 61 bands, k·p interpolation between the k-points): 44 s on 4 vCPUs (AMD EPYC)."]}}